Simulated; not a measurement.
{"formula": "Y2Ag3Au2", "space_group": "Cmmm", "property": "relaxed structure and formation energy", "method": {"name": "r²SCAN", "program": "our DFT code", "known_error": "On alloys and other crystals with few anions or none in our tests, it missed measured formation enthalpies by 0.05 eV per atom and volumes by 1.5% on average. Its competing phases and elements may have used any of our builds. Put on one zero, their energies agreed within 0.13 meV per atom in nine of ten, but about one magnetic run in fifty ended in another state."}, "notes": ["A learned potential took the relaxation's first steps, and DFT finished it. No distortion of lower symmetry was looked for, except any that an order of spins or orbitals brings, so the crystal may be unstable against one.", "The values with spin–orbit coupling rest on a further run, with no atom moved. All the others leave it out. In our tests on six compounds, our DFT code and VASP differed by 0.01 eV per atom on average in the coupling's effect on the formation energy.", "The hull is built from a list of measured and predicted phases of these elements, in the same method. Most of those were relaxed by a learned potential and then loosely by DFT, which in a few left the potential's cell as it was.", "In our tests the cohesive energies of 22 transition metals missed by 0.4 eV per atom on average, and a compound carries its elements' errors in proportion.", "The states at the Fermi level are averaged over about 0.1 eV.", "A label such as Ag1 counts that element's sites, in the structure's order.", "The formation energy is relative to hcp Y (ferromagnetic in r²SCAN, unlike the real metal; the moments lower that metal by about 40 meV per Y atom), fcc Ag and fcc Au.", "Our list of phases has no other structure of this formula, so none was compared."], "structure": {"cell": {"a": 4.045, "b": 20.487, "c": 3.611}, "sites": [["Y", "4i", 0, 0.1506, 0], ["Ag", "2a", 0, 0, 0], ["Ag", "4j", 0, 0.4344, 0.5], ["Au", "4j", 0, 0.2952, 0.5]], "relaxed_in": "r²SCAN", "before_relaxation": {"source": "a calculated one from the Alexandria database", "space_group": "Cmmm", "cell": {"a": 4.061, "b": 20.873, "c": 3.614}, "sites": [["Y", "4i", 0, 0.1492, 0], ["Ag", "2a", 0, 0, 0], ["Ag", "4j", 0, 0.4342, 0.5], ["Au", "4j", 0, 0.2952, 0.5]]}}, "values": {"formation_energy_eV_per_atom": -0.475, "energy_above_hull_meV_per_atom": 83, "cohesive_energy_eV_per_atom": 3.86, "band_gap_eV": 0.0, "states_at_fermi_level_per_eV_per_atom": 0.41, "unenhanced_sommerfeld_coefficient_mJ_per_K2_per_mol_of_atoms": 0.96, "density_g_per_cm3": 9.94, "volume_Å3_per_atom": 21.37, "magnetic_order": "none", "formation_energy_with_spin_orbit_eV_per_atom": -0.49, "band_gap_with_spin_orbit_eV": 0.0, "states_at_fermi_level_with_spin_orbit_per_eV_per_atom": 0.39, "dimensions_of_bonding": 3, "is_polar": false, "nearest_neighbours_Å": {"Ag–Ag": 2.69, "Au–Au": 2.74, "Y–Au": 2.93}, "neighbours": {"Y": "6 Au (4 at 2.93 and 2 at 3.47 Å), 5 Ag (1 at 3.09 and 4 at 3.22 Å) and 2 Y at 3.61 Å", "Ag1": "10 Ag (8 at 3.03 and 2 at 3.61 Å) and 2 Y at 3.09 Å", "Ag2": "5 Ag (1 at 2.69 and 4 at 3.03 Å), 1 Au at 2.85 Å and 4 Y at 3.22 Å", "Au": "2 Au at 2.74 Å, 1 Ag at 2.85 Å and 6 Y (4 at 2.93 and 2 at 3.47 Å)"}, "lowest_mixture_of_other_formulas": [{"formula": "YAgAu", "space_group": "Cmcm", "share_of_atoms": 0.857, "formation_energy_eV_per_atom": -0.651, "structure_is_from": "OQMD"}, {"formula": "Ag", "share_of_atoms": 0.143}], "energy_above_that_mixture_meV_per_atom": 83}, "notes_on_the_results": {"notes": ["No lower state came from starting with parallel or opposed spins."]}, "run_times": {"relaxation_and_ground_state": ["The learned potential PET-MAD, first guess at the structure, which DFT may not use (7 atoms): 16 s on 4 vCPUs (AMD EPYC).", "Our DFT code, r²SCAN single point, 9 runs (7 atoms): from 4 s (240 k-points, light settings) to 36 s (640 k-points) on 4 vCPUs, summing to 2.7 min.", "Our DFT code, r²SCAN single point, 4 runs (14 atoms, spin-polarised, light settings): from 9 s (120 k-points) to 24 s (135 k-points) on 16 vCPUs, summing to 73 s.", "Our DFT code, r²SCAN relaxation (7 atoms, 240 k-points, 6 steps): 50 s on 4 vCPUs (Intel Xeon).", "Our DFT code, r²SCAN relaxation (7 atoms, 640 k-points, 5 steps): 7 s on 16 vCPUs (AMD EPYC).", "Our DFT code, r²SCAN single point with band energies (7 atoms, 288 k-points, bands at 273 k-points): 12 s on 16 vCPUs (Intel Xeon).", "Our DFT code, r²SCAN single point with density of states (7 atoms, 140 k-points, 1,120-point k-mesh for the density of states): 11 s on 4 vCPUs (AMD EPYC).", "Our DFT code, r²SCAN+SOC single point with density of states (7 atoms, 140 k-points, 1,120-point k-mesh for the density of states): 15 s on 16 vCPUs (AMD EPYC).", "Together these used 44 vCPU-minutes."]}}